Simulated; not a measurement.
{"formula": "MgNb2O6", "space_group": "Pbcn", "property": "barrier to an ion's migration", "of": {"ion": "O", "charge": -2, "mechanism": "vacancy", "path": "the easiest"}, "method": {"name": "r²SCAN in a supercell, on paths from nudged elastic bands in the learned potential PET-OMat", "program": "The DFT code, with UPET 0.3.1 and ASE 3.30 for the paths", "known_error": "For doubly charged ions in crystals without moments we have compared only four barriers with measurements, which plain r²SCAN missed by 0.1 to 0.3 eV, three of them too low."}, "notes": ["The barrier is the least energy, above the lowest form of one isolated vacancy, at which the hops that were found join into an endless path. The energy to make the vacancy, its binding to other defects, and zero-point motion are left out.", "The potential's own figures come from structures that the learned potential PET-OMat relaxed and DFT didn't. The potential was trained on PBE, and has no notion of charge.", "Within one search, any second potential only recalculates the energies, with no atom moved, and its figures aren't given here.", "An element's sites are numbered in the order in which the structure lists them.", "The search follows a limited number of forms and hops, and can miss a lower path.", "Fixed settings of the search for hops, unless a run says otherwise: BFGS relaxes the defect's forms to 0.015 eV/Å or for 150 steps, whichever comes first. Each hop is first relaxed halfway along, in up to 5 of the roomiest ways past the atoms in between. Only hops that may bear on a barrier, and a few more, get a band, by one of those ways. Another way gets one only if its middle lies below that band's top, so a lower way can be missed. A band starts with 5 to 9 images between its ends, and has springs of 1 eV/Å² and the improved tangent. FIRE moves it to 0.3 eV/Å or for 25 steps, and then, with its top image climbing and looser limits for the others, to 0.04 eV/Å or for 80 steps. A band that passes a resting place is split there. A top image that hasn't settled is then moved on its own, by BFGS. A hop is given up if its ends relax to other places, if over 0.12 eV/Å is left on its top image, or if an atom jumps over 2.2 Å between images. In a larger cell BFGS relaxes each form and saddle to 0.01 eV/Å or for 110 steps, with a saddle kept from moving along its band. Any band still running 120 minutes into the search is stopped, and so is any relaxation at 180 minutes.", "Fixed settings of DFT's correction of a hop: it takes up to 10 quasi-Newton steps, which start from the potential's force constants and move no atom over 0.2 Å. They end once the next is predicted to change the energy by under 0.02 eV, or 0.06 after the last that is allowed, and that change is added. A saddle whose first forces reach 0.15 eV/Å (rms) is also tested by a step off it, if any step is left.", "The remaining notes are on the crystal's structure and ground state.", "In a wide-gap oxide of Ti, V, Nb, Ta, Mo or W, the gap in r²SCAN is typically 0 to 15% below the measured edge of absorption, by our tests."], "caution": "Some of these results are doubtful; see the notes after them.", "structure": {"cell": {"a": 14.218, "b": 5.716, "c": 5.028}, "sites": [["Mg", "4c", 0, 0.1655, 0.25], ["Nb", "8d", 0.1597, 0.3161, 0.748], ["O", "8d", 0.0793, 0.1154, 0.5904], ["O", "8d", 0.0958, 0.3948, 0.0714], ["O", "8d", 0.2444, 0.375, 0.4202]], "relaxed_in": "r²SCAN", "starting_structure": "a measured one from the Crystallography Open Database"}, "values": {"barrier_eV": 1.05, "path_crosses_the_crystal": "along c", "hops_calculated_in_DFT": [{"between": "O1 and O2", "length_Å": 2.81, "saddle_above_the_lowest_form_eV": 0.97}, {"between": "O2 and O2", "length_Å": 2.79, "direction": "in the bc plane", "saddle_above_the_lowest_form_eV": 1.05}, {"between": "O1 and O2", "length_Å": 2.91, "saddle_above_the_lowest_form_eV": 1.16}, {"between": "O1 and O1", "length_Å": 2.84, "direction": "along ⟨012⟩", "saddle_above_the_lowest_form_eV": 1.68}], "energy_above_the_lowest_form_eV": {"O1": 0.0, "O2": 0.19, "O3": 0.36}, "neighbours_of_the_moving_ion": {"at_the_limiting_saddle": "1 Nb at 1.80 Å and 1 Mg at 2.12 Å", "nearest_other_atom_there": "O at 2.54 Å", "nearest_Nb_there_had_they_not_moved": "1.57 Å", "nearest_Nb_when_it_is_on_its_lattice_site": "2 at 1.92 to 2.08 Å"}, "by_the_learned_potential_alone": {"barrier_without_size_correction_eV": 1.13, "energies_along_the_limiting_hop_without_size_correction_eV": [0.14, 0.73, 1.13, 1.01, 0.78, 0.4, 0.15], "limiting_hop_bows_by_Å": 0.2}}, "ground_state": {"method": "r²SCAN", "program": "dft", "energy_above_hull_meV_per_atom": 0, "magnetic_order": "none"}, "notes_on_the_results": {"notes": ["The supercell has 72 atoms and repeats every 7.6 Å, with the crystal's lattice held. The vacancy is made by removing O²⁻, against a uniform background charge, so no polaron goes with it. PET-MAD was tried first, but didn't reach the saddle of a hop that might decide the barrier.", "As the potential relaxes it in this supercell, without DFT, the vacancy is lowest at O1. It is 0.14 eV higher at O2 and 0.24 eV higher at O3.", "The barrier isn't corrected for the strain between the defect and its periodic copies, which is often worth 0.1 eV. The potential's correction, from a cell of 288 atoms (15.2 Å), wasn't applied, since its energies shift there against each other by up to 0.19 eV, which for an anion's vacancy may come from a change of its charge in the potential, and not from strain. By a sum over point charges, the charge's interaction with its copies makes the barrier too high by about 1.2 eV divided by the static permittivity, which wasn't calculated.", "On the potential's vacancy and saddle, r²SCAN found forces of 0.28 eV/Å (rms). Relaxing them in r²SCAN moved atoms by up to 0.08 Å. That took 1 step for the vacancy and 1 step for the saddle.", "Of 27 candidate hops, the potential has a finished band for 17. With no correction for the cell's size, it has the limiting hop's top at 1.13 eV. The lowest hops that this calculation left to the potential are one from O2 to O3, of 2.60 Å, with its top at 0.76 eV; one from O1 to O1, of 2.77 Å along ⟨102⟩, at 1.26 eV; one from O1 to O3, of 2.98 Å, at 1.26 eV. Those with no finished band include one from O2 to O3, of 2.75 Å, whose roughly relaxed middle lies at 1.39 eV.", "No barrier is given for all three directions, since DFT didn't settle the saddle in 10 steps from the learned potential's structure."]}, "run_times": {"this_property": ["The learned potential PET-MAD, relaxations and nudged elastic bands for a vacancy's hops, then single points of the smaller cell in PET-OMat (71 atoms, at least 15 paths, minima and saddles relaxed again with 287 atoms): 27 min on 16 vCPUs (AMD EPYC).", "The learned potential PET-OMat, relaxations and nudged elastic bands for a vacancy's hops, then single points of the smaller cell in PET-MAD (71 atoms, at least 17 paths, minima and saddles relaxed again with 287 atoms): 24 min on 16 vCPUs (AMD EPYC).", "The learned potential PET-OMat, finite-difference Hessian to precondition DFT's steps, 7 runs (71 atoms): 52 to 76 s each on 4 vCPUs, summing to 7.2 min.", "r²SCAN single point, 22 runs (71 atoms, 1 k-point, charged cell): 13 to 26 s each on 4 vCPUs (AMD EPYC), summing to 6.5 min.", "Together these used 15 vCPU-hours."]}}